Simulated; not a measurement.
{"title": "Diffusion of Sb through ScAl, by Al vacancies", "series": ["Guests in ScAl, on the Al site", "Sb in intermetallic compounds, on a host atom's site"], "method": "Plane-wave PAW DFT in our DFT code, in a neutral periodic cell of the ideal crystal, of fixed size, at 0 K, with no zero-point energy or spin–orbit coupling. The learned potential PET-OMat-S 1.0 proposed starting structures, and gives none of the values. r²SCAN relaxed them with quicker settings: a 2×2×2 k-mesh, a smearing of 0.2 eV, coarser grids, larger cores for a host's late metals, and plane waves that fade out around 390 eV. r²SCAN's energies are single points at those structures, on a 5×5×5 mesh (interpolated from a coarser one) with that cutoff at 390 eV and a search for lower electronic and magnetic states, and are extrapolated from a smearing of 0.1 eV to none. PBEsol, RPBE and optB86b-vdW gave single points on the coarse mesh, with spin only where r²SCAN has moments and with those structures stretched to each one's own lattice, and take r²SCAN's correction for the mesh.", "search": "The potential found 9 forms and tried 40 paths between them. r²SCAN then made 12 relaxations, screened the saddles that could matter by single points, and made 5 climbing-image elastic bands, from bent starts. No saddle's vibrations were calculated. The search allows one vacancy, within 6.1 Å of the guest, and at most one host atom on a wrong site, so it leaves out clusters of vacancies. This is diffusion through the perfect lattice, while in a real film grain boundaries are often much faster.", "definitions": "The migration barrier is the highest saddle of the lowest path found on which the guest can travel without end, over the defect's lowest form. The pair has to travel as a whole, so the vacancy must also get round the guest, or leave it and come back. A binding energy is positive where the two attract. The activation energies are the highest saddle over the lone guest on its site, with and without the cost of making the vacancy, and hold at low temperature while few guests are paired. But where a vacancy costs less than the binding energy, most guests on these sites are paired in equilibrium, so the one with equilibrium vacancies counts from the pair, and equals the migration barrier. Clusters aren't allowed for. A guest that prefers another sort of site has to pay that difference too. A removed host atom goes to a reservoir at either of two limits. Each is where the host meets that pure element (hexagonal close-packed Sc; face-centred cubic Al) or, if that comes first, where the other element's vacancies cost nothing. Each method has its own limits, which are named as in r²SCAN. These are outer bounds, which ignore antisites, the host's other compounds and any that the guest would form. A relaxation volume is by how much the defect would swell a free crystal, and directions are on the conventional cell's three axes.", "known_errors": "Against measurements, the main method's activation energies with equilibrium vacancies, taken at a pure element's chemical potential or midway between the two and not at these records' narrower limits, were 51% off on average (2.25 eV, and at worst 101% too high, for Mo in MoSi₂) for 10 cases in TiC, ZrC, NbC, NiAl, MoSi₂, TiSi₂, CoSi₂ and TiN, and 9 were too high. That misses our mark for the values. The other functionals erred alike. The cell's size and the search's limits explain a part. The rest, which wasn't tested, is probably that real samples are off stoichiometry, and diffuse by clusters of defects or along boundaries. So diffusion in a real film may be many decades faster. The barrier wasn't checked apart from the other terms. In tests, a final mesh 1.6 times as dense moved 9 barriers by 0.01 eV on average (0.4% of their size, and 0.03 eV at most), and 21 vacancies' formation energies by 0.03 eV on average (1.4% of their size, and 0.13 eV at most). Cells of twice the size moved 14 barriers by 0.09 eV on average (3.0% of their size, and 0.39 eV at most), and 12 vacancies' formation energies by 0.07 eV on average (2.3% of their size, and 0.29 eV at most). VASP in our DFT code's place moved 7 barriers by 0.01 eV on average (0.3% of their size, and 0.02 eV at most), and 4 vacancies' formation energies by 0.01 eV on average (0.3% of their size, and 0.02 eV at most). The search can miss a lower path or form. Of 53 routes that a test searched again, twice as hard and with other potentials, 4 ended with a saddle or a resting form over 0.1 eV lower, and 2 with one that much higher, by up to 23% of the barrier. Binding energies are less sure in proportion. The denser mesh moved 7 of them by 0.03 eV on average (9% of their size, and 0.06 eV at most), and the larger cells moved 10 by 0.04 eV (10%, and 0.14 eV at most).", "doubts": ["Some of these results are doubtful; see the notes after them."], "host": {"name": "ScAl", "structure": "CsCl type", "space_group": "Pm-3m (221)", "r²SCAN lattice constants, Å": [3.371, 3.371, 3.371], "r²SCAN bulk modulus, GPa": 81, "supercell": "108 sites, at least 14.3 Å from their images", "formation energy, eV per atom": {"r²SCAN": -0.49, "PBEsol": -0.47, "RPBE": -0.43, "optB86b-vdW": -0.48}, "r²SCAN mean Bader charges, e": {"Sc": 1.28, "Al": -1.28}, "r²SCAN chemical potentials, in eV from the pure elements'": {"Sc-rich": {"Sc": 0.0, "Al": -0.98}, "Al-rich": {"Sc": -0.98, "Al": 0.0}}}, "values": {"migration barrier, eV": {"r²SCAN": 2.73, "PBEsol": 2.57, "RPBE": 2.38, "optB86b-vdW": 2.45}, "vacancy's formation energy, eV": {"against pure Al": {"r²SCAN": 1.44, "PBEsol": 1.51, "RPBE": 1.24, "optB86b-vdW": 1.44}, "Sc-rich": {"r²SCAN": 0.45, "PBEsol": 0.58, "RPBE": 0.38, "optB86b-vdW": 0.49}, "Al-rich": {"r²SCAN": 1.44, "PBEsol": 1.51, "RPBE": 1.24, "optB86b-vdW": 1.44}}, "activation energy with equilibrium vacancies, eV": {"Sc-rich": {"r²SCAN": 2.74, "PBEsol": 2.79, "RPBE": 2.42, "optB86b-vdW": 2.59}, "Al-rich": {"r²SCAN": 3.72, "PBEsol": 3.73, "RPBE": 3.28, "optB86b-vdW": 3.54}}, "binding energy of the lowest pair, eV": {"r²SCAN": 0.44, "PBEsol": 0.36, "RPBE": 0.34, "optB86b-vdW": 0.35}, "activation energy at a fixed concentration of vacancies, eV": {"r²SCAN": 2.29, "PBEsol": 2.21, "RPBE": 2.04, "optB86b-vdW": 2.1}, "r²SCAN binding energy of a pair 5.84 Å apart, partly with the quicker settings, eV": 0.12, "the path's highest hop that moves the guest": {"in which": "the guest moves 3.13 Å", "its top over the lowest pair, eV": {"r²SCAN": 2.17, "PBEsol": 2.12, "RPBE": 1.85, "optB86b-vdW": 2.01}}, "directions": "That barrier is for travel in all three dimensions.", "agreement": "r²SCAN, PBEsol, RPBE and optB86b-vdW put the migration barrier from 2.38 to 2.73 eV, a spread of 13% of r²SCAN's value."}, "rates": {"about": "Each is log₁₀ of a rate in s⁻¹, as ν exp(−E/kT) with that functional's energy. ν is 6.4 THz, the frequency in a sine-shaped well of the limiting hop's r²SCAN height, length and mass. That leaves out the entropy and the number of equivalent hops, which can add two or more decades, and an error of 0.1 eV is 0.75 decades at 400 °C.", "one pair's passages over the highest saddle": {"100 °C": {"r²SCAN": -24.1, "PBEsol": -22.0, "RPBE": -19.3, "optB86b-vdW": -20.3}, "400 °C": {"r²SCAN": -7.6, "PBEsol": -6.5, "RPBE": -5.0, "optB86b-vdW": -5.5}, "800 °C": {"r²SCAN": -0.0, "PBEsol": 0.7, "RPBE": 1.6, "optB86b-vdW": 1.3}}}, "the lowest form, in r²SCAN": {"form": "The guest is on a site of Al, 0.12 Å from its centre. Empty site: Al (3.3 Å from the guest).", "guest's nearest atoms' distances, Å": {"Sc": [2.91, 2.91, 2.91, 2.91, 2.97, 2.97, 2.97, 2.97], "Al": [3.46, 3.46, 3.47, 3.47, 3.59]}, "guest's Bader charge, e": -1.86, "guest's Bader volume, Å³": 34.2, "guest's moment, μB": 0.0, "relaxation volume, Å³": 4.5, "atoms around the guest (x y z from it, Å)": "Sc -1.69 -1.65 -1.69; Sc 1.69 -1.65 -1.70; Sc 1.69 -1.64 1.70; Sc -1.70 -1.64 1.70; Sc 1.67 1.79 -1.67; Sc -1.68 1.79 -1.67; Sc 1.67 1.79 1.68; Sc -1.68 1.79 1.68; Al 3.46 0.09 0.00; Al 0.00 0.10 -3.46; Al -3.46 0.09 0.00; Al 0.00 0.10 3.47"}, "the highest saddle, in r²SCAN": {"on a hop in which": "an atom of Al moves 3.4 Å", "that atom's nearest atoms' distances, Å": {"Sc": [2.63, 2.63, 2.67, 2.67]}, "guest's nearest atoms' distances, Å": {"Sc": [2.92, 2.92, 2.93, 2.93, 2.96, 2.96, 3.0, 3.0], "Al": [3.38, 3.51, 3.51, 3.52, 3.52]}, "guest's Bader charge, e": -1.81, "guest's Bader volume, Å³": 33.6, "guest's moment, μB": 0.0, "relaxation volume, Å³": 16.3, "atoms around the guest (x y z from it, Å)": "Sc 1.68 1.67 -1.71; Sc 1.68 -1.68 -1.71; Sc 1.53 -1.85 1.68; Sc 1.54 1.84 1.68; Sc -1.76 1.75 1.61; Sc -1.76 -1.75 1.61; Sc -1.76 1.64 -1.78; Sc -1.76 -1.65 -1.78; Al -0.12 0.00 3.38"}, "path": {"about": "Energies here are r²SCAN's with the quicker settings, over form A, which is the lowest with the final ones. These hops can be repeated without end, and each round advances the guest by 2.38 Å along [1 1 0] on average.", "forms": {"A": {"energy, eV": 0.0, "form": "The guest is on a site of Al, 0.12 Å from its centre. Empty site: Al (3.3 Å from the guest)."}, "B": {"energy, eV": 0.3, "form": "The guest is on a site of Al, 0.03 Å from its centre. Empty site: Al (4.7 Å from the guest)."}}, "hops": [{"from": "A", "to": "B", "in which": "an atom of Al moves 3.4 Å", "top, eV": 2.69}, {"from": "B", "to": "A", "in which": "an atom of Al moves 3.4 Å", "top, eV": 2.69}, {"from": "A", "to": "A", "in which": "the guest moves 3.13 Å", "top, eV": 2.15}]}, "notes_on_the_results": {"doubts": ["With the highest saddle the whole cell distorts (its far half by 0.11 Å), so that energy may depend much on the cell's size.", "A host atom's hop limits the path, and atoms can take wrong sites well under its top. Cycles with two host atoms on wrong sites weren't tried, so the barrier is an upper bound."]}, "run_times": ["r²SCAN relaxation of the perfect supercell, in our DFT code (108 atoms): 83 s on 16 vCPUs (AMD EPYC).", "r²SCAN single points at the full cutoff, on the fine mesh with a search for lower electronic states, and on the coarse mesh, in our DFT code, 6 runs (107 to 108 atoms): 26 to 38 s each on one H100.", "single points in PBEsol, RPBE, optB86b-vdW, in our DFT code, 4 runs (107 to 108 atoms): 10 to 22 s each on one H100.", "relaxations of a reference crystal or molecule in each functional, in our DFT code, 8 runs (1 to 6 atoms): 5 to 56 s each on 8 vCPUs (AMD EPYC, Intel Xeon).", "a search for forms and paths with the learned potential PET-OMat-S 1.0, which only proposes structures (107 atoms): 265 s on 8 vCPUs (Intel Xeon).", "a stretch of the search for the lowest path, which is many r²SCAN relaxations and elastic bands, in our DFT code (107 atoms): 114 s on one H100.", "a search for single sites' forms with the learned potential PET-OMat-S 1.0, which only proposes structures, 2 runs (107 to 108 atoms): 67 to 127 s each on 4 vCPUs (AMD EPYC, Intel Xeon).", "r²SCAN relaxations of one site, in our DFT code, 2 runs (107 to 108 atoms): 97 to 117 s each on 8 vCPUs (AMD EPYC, AMD EPYC 9755)."]}